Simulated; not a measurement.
{"formula": "Ag2CuIBr2", "space_group": "Cmc2_1", "property": "band gap", "method": {"name": "HSE06, without phonons or spin–orbit coupling, but for the values that name the coupling", "program": "dft", "known_error": "In our tests on 80 compounds of Cu or Ag, HSE06 missed the measured gap by 0.35 eV on average, and was usually too narrow."}, "notes": ["The change that spin–orbit coupling makes to the gap is from HSE06 made self-consistent with it.", "The remaining notes are on the crystal's structure and ground state.", "r²SCAN binds monovalent Cu in halides too weakly against divalent Cu and the metal, by 0.3 to 0.5 eV for each Cu atom in our tests against measurement. So it makes the real CuCl, CuBr and CuI unstable, and halides with less Cu too stable."], "structure": {"cell": {"a": 12.59, "b": 7.553, "c": 7.166}, "sites": [["Ag", "8b", 0.1609, 0.169, 0], ["Cu", "4a", 0, 0.3281, 0.4656], ["I", "4a", 0, 0.3598, 0.8241], ["Br", "8b", 0.1595, 0.1678, 0.373]], "relaxed_in": "r²SCAN+rVV10", "starting_structure": "a calculated one from the Alexandria database"}, "values": {"band_gap_eV": 2.23, "gap_type": "direct", "valence_top_at": "Γ", "conduction_bottom_at": "Γ", "least_direct_gap_eV": 2.23, "band_gap_with_spin_orbit_eV": 2.1, "least_direct_gap_with_spin_orbit_eV": 2.1}, "ground_state": {"method": "r²SCAN+rVV10", "program": "dft", "energy_above_hull_meV_per_atom": 52, "band_gap_eV": 1.1, "band_gap_with_spin_orbit_eV": 1.03, "magnetic_order": "none"}, "run_times": {"this_property": ["HSE06 single point with band energies (12 atoms, 60 k-points, bands at 3 k-points): 64 s on 16 vCPUs (Intel Xeon).", "HSE06 single point (12 atoms, 3×3×3 k-mesh): 31 s on 16 vCPUs (Intel Xeon).", "HSE06+SOC single point (12 atoms, 3×3×3 k-mesh): 6.0 min on 16 vCPUs (Intel Xeon).", "Together these used 2.0 vCPU-hours."]}}